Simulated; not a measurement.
{"formula": "Fe5O(PO4)3", "space_group": "P2_1/m", "property": "refractive index and optical absorption", "method": {"name": "r²SCAN+U by independent particles, moved to HSE06's gap, without excitons, local fields, phonons or spin–orbit coupling", "program": "dft", "known_error": "We have no test on magnets, and in our tests on 54 other crystals with direct gaps over 1.2 eV, it missed the refractive index measured below the gap by 3% on average."}, "notes": ["In a magnet one shift for all transitions is crude, and those within an ion's own shell, which colour many such crystals, are missing. Its magnetic order, with its orbitals, has less symmetry than the given structure, and so adds to any difference between polarisations. Domains, or warmth, would average that part out.", "The onsets share the error of HSE06's gap. In our tests on 44 magnetic insulators of 3d metals, HSE06 missed the measured gap, mostly an edge of absorption, by 0.7 eV on average, and was usually too wide.", "The remaining notes are on the crystal's structure and ground state.", "In our tests on oxides, the gap in r²SCAN with a U missed measured ones by 0.5 eV on average, and was about as often too wide as too narrow.", "r²SCAN+U can choose the wrong magnetic order, or give one to a crystal that really has none."], "caution": "Some of these results are doubtful; see the notes after them.", "values": {"refractive_index_at_long_wavelengths": 1.81, "electronic_permittivity": 3.26, "refractive_index_at_589_nm": 1.85, "refractive_index_at_589_nm_by_polarisation": {"at 12° from c": 1.8, "at 11° from b": 1.83, "at 3° from a": 1.91}, "birefringence_at_long_wavelengths": 0.067, "birefringence_at_589_nm": 0.106, "abbe_number": null, "onset_of_direct_absorption_at_1_per_μm_eV": 1.82, "onset_above_band_gap_eV": 0.15, "onset_of_direct_absorption_at_10_per_μm_eV": 4.17, "direct_absorption_at_589_nm_per_μm": 1.5, "efficiency_of_an_ideal_solar_cell_0.5_μm_thick_by_direct_absorption_percent": 13.9}, "structure": {"cell": {"a": 8.51, "b": 6.219, "c": 9.781, "beta": 95.27}, "sites": [["Fe", "2e", 0.0872, 0.25, 0.1197], ["Fe", "2e", 0.2669, 0.25, 0.5635], ["Fe", "2e", 0.3459, 0.25, 0.9145], ["Fe", "4f", 0.393, 0.0024, 0.2338], ["P", "2e", 0.6142, 0.25, 0.4839], ["P", "2e", 0.684, 0.25, 0.0839], ["P", "2e", 0.9814, 0.25, 0.7849], ["O", "2e", 0.0749, 0.25, 0.6621], ["O", "2e", 0.0982, 0.25, 0.9181], ["O", "2e", 0.3128, 0.25, 0.1183], ["O", "2e", 0.4597, 0.25, 0.386], ["O", "2e", 0.552, 0.25, 0.6341], ["O", "2e", 0.6158, 0.25, 0.9309], ["O", "2e", 0.8632, 0.25, 0.0971], ["O", "4f", 0.123, 0.5444, 0.2098], ["O", "4f", 0.2883, 0.5511, 0.53], ["O", "4f", 0.3773, 0.5479, 0.8467]], "relaxed_in": "r²SCAN+U (U = 2.5 eV on Fe)", "starting_structure": "a calculated one from the Materials Project"}, "ground_state": {"method": "r²SCAN+U", "program": "dft", "energy_above_hull_meV_per_atom": 51, "magnetic_order": "antiferromagnetic"}, "notes_on_the_results": {"notes": ["Every transition is moved up by 0.57 eV, which makes the least direct gap 1.67 eV, as in HSE06. That is also its band gap.", "The transition across r²SCAN+U's least direct gap is forbidden or nearly so: its Kane energy 2|p|²/m is under 0.01 eV. No transition at that point up to 3.0 eV higher has a mean Kane energy of 1 eV.", "Some polarisation reaches 1 per μm at 1.68 eV, and each has done so by 2.08 eV. But they don't all reach it at once until 3.08 eV.", "Up to 9 eV, the mean ε₂, smoothed by 0.1 eV, has peaks of 0.64 at 2.9 eV and 1.1 at 4.3 eV.", "Light of 589 nm lies above the direct gap, so the index there is the real part of a complex one, which we haven't tested and which can change fast with the wavelength. The mean index rises by 0.0681 from 656 to 486 nm, for an Abbe number of 12.4, which doesn't count, since the crystal absorbs at or near those wavelengths.", "Sunlight (AM1.5G) offers 23.5 mA/cm² above the band gap of 1.67 eV, of which a film 500 nm thick on a mirror, with no reflection at its front, absorbs 11.2. With only the radiative loss of a perfect absorber with that gap, a film's efficiency would be 13.9%."]}, "run_times": {"this_property": ["HSE06 single point with band energies (84 atoms, 8 k-points, bands at 1 k-point, spin-polarised): 6.3 min on 32 vCPUs (Intel Xeon).", "r²SCAN+U single point with independent-particle optics (84 atoms, 40 k-points, 20-point k-mesh for the optics, 675 bands, k·p interpolation between the k-points, spin-polarised): 16 min on 16 vCPUs (Intel Xeon).", "r²SCAN+U single point with independent-particle optics (84 atoms, 40 k-points, 1 k-point for the optics, 204 empty bands, spin-polarised): 19 min on 16 vCPUs (AMD EPYC).", "Together these used 13 vCPU-hours."]}}